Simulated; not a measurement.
{"formula": "MgInGaTe4", "space_group": "I-4", "property": "surface energy and band edges", "of": {"face": "(1 0 1)", "terminations": ["Te, with Mg at 0.86 Å beneath it as cut", "Te, with Ga at 0.72 Å beneath it as cut"]}, "method": {"name": "r²SCAN+rVV10 on a slab", "program": "dft"}, "notes": ["The cut breaks 2.4 Ga–Te (2.63 Å) and 2.4 Mg–Te (2.81 Å) bonds per nm², for the two new faces together.", "The slab's two sides differ, so its energy and stress are their means, and any pair of numbers is in the order of the terminations.", "The slab is bare and stoichiometric. A learned potential (PET-OMat) chose its cut.", "The values leave out spin–orbit coupling.", "The remaining notes are on the crystal's structure and ground state.", "The gap in r²SCAN+rVV10 is typically 20 to 30% too narrow, by our tests.", "With spin–orbit coupling a gap in r²SCAN+rVV10 is usually too narrow, so it needn't be nearer the real one than the gap without."], "caution": "Some of these results are doubtful; see the notes after them.", "structure": {"cell": {"a": 6.189, "c": 12.177}, "sites": [["Mg", "2a", 0, 0, 0], ["In", "2c", 0, 0.5, 0.25], ["Ga", "2b", 0, 0, 0.5], ["Te", "8g", 0.2128, 0.2621, 0.6313]], "relaxed_in": "r²SCAN+rVV10", "starting_structure": "a calculated one, made by putting other elements into a structure from the Materials Project or the Crystallography Open Database and relaxing it with the learned potential PET-OMat", "slab": {"atoms": 28, "thickness_A": 22.1, "surface_cell": {"a": 6.19, "b": 7.5, "gamma": 114.4}}}, "values": {"mean_surface_energy_J_per_m2": null, "ionisation_energy_eV": null, "electron_affinity_eV": null}, "ground_state": {"method": "r²SCAN+rVV10", "program": "dft", "energy_above_hull_meV_per_atom": 0, "magnetic_order": "none"}, "notes_on_the_results": {"notes": ["As cut, the slab has an electric field inside, from a polar cut or from charge that passes between its sides, and it wasn't relaxed. Another termination of this face needn't have one. Such a field tilts a slab's levels, and makes its energy depend on its thickness. So its figures are unreliable, and none is given as a value."], "on_the_method": {"known_error": "None applies, since it gives no value."}}, "run_times": {"this_property": ["The learned potential PET-OMat, first guess at the structure, which DFT may not use (7 atoms): 11 s on 4 vCPUs (AMD EPYC).", "The learned potential PET-OMat, screening and relaxations of candidate slabs, 4 runs (at most 128 atoms): from 77 s (1 face) to 5.6 min (14 faces) on 16 vCPUs (AMD EPYC), summing to 10 min.", "r²SCAN+rVV10 single point, 27 runs: from 15 s (42 atoms, 4 k-points, cell with vacuum) to 3.5 min (42 atoms, 64 k-points, cell with vacuum) on 16 vCPUs (AMD EPYC), summing to 30 min.", "r²SCAN+rVV10 single point, 7 runs: from 7 s (7 atoms, 4×4×4 k-mesh) to 32 s (14 atoms, 40 k-points) on 4 vCPUs, summing to 1.8 min.", "r²SCAN+rVV10 relaxation in a fixed cell, 4 runs (cell with vacuum): from 47 s (42 atoms, 4 k-points, 7 steps) to 2.5 min (56 atoms, 9 k-points, 7 steps) on 16 vCPUs (AMD EPYC), summing to 5.7 min.", "r²SCAN+rVV10 single point with band energies, 2 runs (cell with vacuum): 2.0 min (56 atoms, 16 k-points, bands at 20 k-points) and 4.7 min (84 atoms, 6 k-points, bands at 14 k-points) on 16 vCPUs (AMD EPYC).", "r²SCAN+rVV10 single point with band energies, 2 runs (7 atoms, bands at 1 k-point): 10 s (4×4×4 k-mesh) and 11 s (32 k-points) on 4 vCPUs.", "HSE06 single point with band energies (7 atoms, 4×4×4 k-mesh, bands at 2 k-points): 24 s on 16 vCPUs (AMD EPYC).", "HSE06 single point, 2 runs (cell with vacuum): 2.0 min (56 atoms, 2 k-points) and 2.0 min (42 atoms, 4 k-points) on 16 vCPUs (AMD EPYC).", "Together these used 16 vCPU-hours.", "These runs were for 8 cuts of its faces together."]}}